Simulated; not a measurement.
{"formula": "Mg2AgN", "space_group": "Cmcm", "property": "relaxed structure and formation energy", "method": {"name": "r²SCAN", "program": "dft", "known_error": "On compounds other than oxides and halides in our tests, it missed measured formation enthalpies by 0.06 eV per atom and volumes by 1.6% on average. Its competing phases and elements may have used any of our builds. Put on one zero, their energies agreed within 0.13 meV per atom in nine of ten, but about one magnetic run in fifty ended in another state."}, "notes": ["The hull is built from a list of measured and predicted phases of these elements, in the same method. Most of those were relaxed by a learned potential and then loosely by DFT, which in a few left the potential's cell as it was.", "In our tests the cohesive energies of 22 transition metals missed by 0.4 eV per atom on average, and a compound carries its elements' errors in proportion.", "The states at the Fermi level are averaged over about 0.1 eV.", "A label such as Mg1 counts that element's sites, in the structure's order.", "The formation energy is relative to hcp Mg, fcc Ag and N₂ molecules.", "Our list of phases has no other structure of this formula, so none was compared."], "values": {"formation_energy_eV_per_atom": -0.484, "energy_above_hull_meV_per_atom": 152, "cohesive_energy_eV_per_atom": 3.25, "band_gap_eV": 0.0, "states_at_fermi_level_per_eV_per_atom": 0.2, "unenhanced_sommerfeld_coefficient_mJ_per_K2_per_mol_of_atoms": 0.46, "density_g_per_cm3": 4.76, "volume_Å3_per_atom": 14.87, "magnetic_order": "none", "dimensions_of_bonding": 3, "is_polar": false, "nearest_neighbours_Å": {"Mg–N": 2.09, "Ag–Ag": 2.7}, "neighbours": {"Mg1": "2 N at 2.09 Å (97° apart), 7 Mg (1 at 2.80, 2 at 3.14 and 4 at 3.20 Å) and 6 Ag (4 at 2.96 and 2 at 3.34 Å)", "Mg2": "4 N (2 at 2.12 and 2 at 2.18 Å), 5 Mg (1 at 2.80 and 4 at 2.84 Å) and 1 Ag at 3.11 Å", "Ag": "4 Ag (2 at 2.70 and 2 at 3.14 Å) and 7 Mg (4 at 2.96, 1 at 3.11 and 2 at 3.34 Å)", "N": "6 Mg (2 at 2.09, 2 at 2.12 and 2 at 2.18 Å) [NMg₆ octahedron, angles 83 to 97°]"}, "lowest_mixture_of_other_formulas": [{"formula": "Mg3N2", "space_group": "Ia-3", "share_of_atoms": 0.625, "formation_energy_eV_per_atom": -0.922, "structure_is_from": "the Materials Project"}, {"formula": "MgAg3", "space_group": "Cmcm", "share_of_atoms": 0.25, "formation_energy_eV_per_atom": -0.13, "structure_is_by_analogy": true}, {"formula": "MgAg", "space_group": "Pm-3m", "share_of_atoms": 0.125, "formation_energy_eV_per_atom": -0.211, "structure_is_from": "the Materials Project"}], "energy_above_that_mixture_meV_per_atom": 152}, "structure": {"cell": {"a": 3.141, "b": 17.721, "c": 4.273}, "sites": [["Mg", "4c", 0, 0.1201, 0.25], ["Mg", "4c", 0, 0.2784, 0.25], ["Ag", "4c", 0, 0.4536, 0.25], ["N", "4c", 0, 0.6979, 0.25]], "relaxed_in": "r²SCAN", "before_relaxation": {"source": "a guess, made by putting other elements into a known structure and scaling its cell", "space_group": "Cmcm", "cell": {"a": 3.276, "b": 16.527, "c": 4.5}, "sites": [["Mg", "4c", 0, 0.1023, 0.25], ["Mg", "4c", 0, 0.285, 0.25], ["Ag", "4c", 0, 0.4597, 0.25], ["N", "4c", 0, 0.6934, 0.25]]}}, "notes_on_the_results": {"notes": ["DFT reaches this structure both by itself and after a learned potential has taken the relaxation's first steps. No distortion of lower symmetry was looked for, except any that an order of spins or orbitals brings, so the crystal may be unstable against one.", "Through its 2 N, Mg1 shares an edge with 1 Mg, and corners with 8 Mg (Mg–N–Mg 97 to 179°). Through its 4 N, Mg2 shares edges with 5 Mg, and corners with 10 Mg (Mg–N–Mg 96 to 179°). That count leaves out Ag.", "No moments survive from a start with parallel spins.", "Its electrons could fill whole bands, but these overlap the next by at least 1.38 eV."]}, "run_times": {"relaxation_and_ground_state": ["The learned potential PET-MAD, first guess at the structure, which DFT may not use (8 atoms): 13 s on 4 vCPUs (AMD EPYC).", "r²SCAN single point, 5 runs (8 atoms): from 9 s (80 k-points, spin-polarised) to 23 s (960 k-points) on 4 vCPUs (AMD EPYC), summing to 63 s.", "r²SCAN relaxation, 2 runs (8 atoms): 10 s (384 k-points, 7 steps) and 18 s (960 k-points, 6 steps) on 16 vCPUs (AMD EPYC).", "r²SCAN relaxation, 2 runs (8 atoms): 12 s (189 k-points, 5 steps) and 15 s (120 k-points, 7 steps) on 4 vCPUs (AMD EPYC).", "r²SCAN single point with band energies (8 atoms, 450 k-points, bands at 346 k-points): 8 s on 16 vCPUs (AMD EPYC).", "Together these used 16 vCPU-minutes."]}}